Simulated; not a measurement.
{"formula": "Bi2S3", "space_group": "Pnma", "property": "the elastic constants, and the bulk, shear and Young's moduli", "method": {"name": "small strains, starting from the crystal as relaxed in revPBE", "program": "our DFT code", "run_in": "revPBE", "as_run": ["Our DFT code strained the relaxed crystal, in revPBE."], "by_quantity": ["elastic constant C₁₁, elastic constant C₁₂, elastic constant C₁₃, elastic constant C₃₃, elastic constant C₄₄, elastic constant C₆₆: revPBE; from a calculation that gave no moduli"], "in_general": "The cell is strained slightly along each independent direction, its atoms are relaxed, and the elastic constants are read from the stresses, in the ground state's own method and magnetic order. The moduli are Hill's means for a dense polycrystal at 0 K. They say how a perfect crystal gives at first, and nothing of when it yields or breaks. Our DFT code, VASP or ABINIT gives the forces and stresses, and our own scripts fit the constants to them. Outside our DFT code they also relax the atoms, and they correct VASP's stress for its cutoff."}, "notes": ["Our DFT code strained the relaxed crystal, in revPBE."], "caution": "Some of these results are doubtful; see the notes after them.", "structure": {"cell": {"a": 16.099, "b": 4.062, "c": 10.866}, "sites": [["Bi", "4c", 0.0336, 0.25, 0.1567], ["Bi", "4c", 0.3892, 0.25, 0.9634], ["S", "4c", 0.0328, 0.25, 0.6415], ["S", "4c", 0.1678, 0.25, 0.3175], ["S", "4c", 0.3974, 0.25, 0.5311]], "relaxed_in": "revPBE", "starting_structure": "a measured one from the Crystallography Open Database"}, "values": {"bulk_modulus_in_GPa": null, "shear_modulus_in_GPa": null, "Young's_modulus_in_GPa": null}, "notes_on_the_results": {"notes": ["Elastic constants in GPa (atoms relaxed under strains of about 1%, x along a and y in the plane of a and b): C₁₁ = 1.4, C₁₂ = 0.9, C₁₃ = 3.3, C₂₂ = 56.2, C₂₃ = 6.2, C₃₃ = 16.9, C₄₄ = 16.9, C₅₅ = 1.2, C₆₆ = −0.8.", "The crystal is mechanically unstable, and has no moduli: the strain ε₆ lowers its energy. That strain's stiffness is so near zero that a small error could reverse this."], "on_the_method": {"caveats": ["The crystal is mechanically unstable, and has no moduli: the strain ε₆ lowers its energy. That strain's stiffness is so near zero that a small error could reverse this.", "Its layers, chains or molecules are all but unbound in this functional, so its volume probably depends on where the relaxation stopped."]}}, "run_times": {"this_calculation": ["Our DFT code, revPBE relaxation in a fixed cell for the elastic constants, 7 runs (20 atoms, 36 k-points): from 11 s (3 steps) to 38 s (6 steps) on 16 vCPUs (AMD EPYC), summing to 2.9 min."]}}